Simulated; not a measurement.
{"formula": "SrCaAl", "space_group": "C2/m", "property": "relaxed structure and formation energy", "method": {"name": "r²SCAN", "program": "dft", "known_error": "On alloys and other crystals with few anions or none in our tests, it missed measured formation enthalpies by 0.05 eV per atom and volumes by 1.5% on average. Its competing phases and elements may have used any of our builds. Put on one zero, their energies agreed within 0.13 meV per atom in nine of ten, but about one magnetic run in fifty ended in another state."}, "notes": ["A learned potential took the relaxation's first steps, and DFT finished it. No distortion of lower symmetry was looked for, except any that an order of spins or orbitals brings, so the crystal may be unstable against one.", "The states at the Fermi level are averaged over about 0.1 eV."], "structure": {"cell": {"a": 16.012, "b": 4.468, "c": 6.549, "beta": 102.18}, "sites": [["Sr", "4i", 0.1478, 0, 0.3253], ["Ca", "4i", 0.4139, 0, 0.2045], ["Al", "4i", 0.2327, 0, 0.8817]], "relaxed_in": "r²SCAN", "before_relaxation": {"source": "a calculated one from the Alexandria database", "space_group": "C2/m", "cell": {"a": 16.073, "b": 4.472, "c": 6.464, "beta": 102.18}, "sites": [["Sr", "4i", 0.147, 0, 0.3271], ["Ca", "4i", 0.4146, 0, 0.201], ["Al", "4i", 0.2323, 0, 0.8815]]}}, "values": {"formation_energy_eV_per_atom": null, "cohesive_energy_eV_per_atom": 2.65, "band_gap_eV": 0.0, "states_at_fermi_level_per_eV_per_atom": 0.56, "unenhanced_sommerfeld_coefficient_mJ_per_K2_per_mol_of_atoms": 1.33, "density_g_per_cm3": 2.24, "volume_Å3_per_atom": 38.16, "magnetic_order": "antiferromagnetic", "kind_of_order_is_decided_in_this_method": true, "net_moment_μB_per_formula_unit": 0.0, "dimensions_of_bonding": 3, "is_polar": false, "nearest_neighbours_Å": {"Al–Al": 2.71, "Ca–Al": 3.2, "Sr–Al": 3.4}, "neighbours": {"Sr": "4 Al (2 at 3.40, 1 at 3.46 and 1 at 3.61 Å), 6 Ca (2 at 4.07, 2 at 4.09 and 2 at 4.29 Å) and 2 Sr at 4.22 Å", "Ca": "3 Al (2 at 3.20 and 1 at 3.21 Å), 6 Sr (2 at 4.07, 2 at 4.09 and 2 at 4.29 Å) and 2 Ca at 4.23 and 4.25 Å", "Al": "2 Al at 2.71 Å (111° apart), 3 Ca (2 at 3.20 and 1 at 3.21 Å) and 4 Sr (2 at 3.40, 1 at 3.46 and 1 at 3.61 Å)"}, "energy_above_hull_meV_per_atom": null}, "notes_on_the_results": {"notes": ["The energy above the hull has no value, since the competing phases weren't searched for spins that no one atom holds, which could lower them too. Nor were the elements, so the formation energy, which such spins could change by much of its size, has no value either.", "The spin density's absolute value adds up to 0.72 μB per formula unit, and the moments within atomic spheres, without their signs, to 0.07. Before it's relaxed, this state lies 6.5 meV per atom below the one without spin. Another pattern of the spins is too close in energy to rank, so the pattern is in doubt, and with it the bands near the Fermi level. DFT often gives a metal weak moments that the real one lacks, so this one's may not be real."]}, "run_times": {"relaxation_and_ground_state": ["The learned potential PET-MAD, first guess at the structure, which DFT may not use (6 atoms): 17 s on 4 vCPUs (AMD EPYC).", "r²SCAN single point, 3 runs (6 atoms): from 7 s (162 k-points, light settings) to 36 s (48 k-points, spin-polarised) on 4 vCPUs, summing to 66 s.", "r²SCAN relaxation, 2 runs (6 atoms): 10 s (392 k-points, 5 steps) and 30 s (196 k-points, spin-polarised, 7 steps) on 16 vCPUs (AMD EPYC).", "r²SCAN single point, 27 runs: from 15 s (6 atoms, 72 k-points, light settings) to 5.6 min (12 atoms, 540 k-points, spin-polarised) on 4 vCPUs (Intel Xeon), summing to 33 min.", "r²SCAN relaxation (12 atoms, 96 k-points, spin-polarised, 6 steps): 96 s on 4 vCPUs (Intel Xeon).", "r²SCAN relaxation (12 atoms, 256 k-points, spin-polarised, 3 steps): 66 s on 16 vCPUs (Intel Xeon).", "r²SCAN single point with band energies (12 atoms, 256 k-points, bands at 156 k-points, spin-polarised): 66 s on 16 vCPUs (Intel Xeon).", "Together these used 3.1 vCPU-hours."]}}